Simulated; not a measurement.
{"formula": "Sr(AsF6)(BF4)", "space_group": "Pnma", "property": "band gap", "method": {"name": "HSE06, without phonons or spin–orbit coupling, but for the values that name the coupling", "program": "dft"}, "values": {"band_gap_eV": 8.02, "gap_type": "direct", "valence_top_at": "Γ", "conduction_bottom_at": "Γ", "least_direct_gap_eV": 8.02, "band_gap_with_spin_orbit_eV": 8.02}, "structure": {"cell": {"a": 10.193, "b": 6.051, "c": 11.498}, "sites": [["Sr", "4c", 0.2354, 0.25, 0.1131], ["B", "4c", 0.3616, 0.25, 0.4288], ["As", "4c", 0.4819, 0.25, 0.8043], ["F", "4c", -0.0016, 0.25, 0.0688], ["F", "4c", 0.0781, 0.25, 0.8174], ["F", "4c", 0.3198, 0.25, 0.3129], ["F", "4c", 0.386, 0.25, 0.9293], ["F", "8d", 0.0799, 0.0454, 0.6326], ["F", "8d", 0.1193, 0.5463, 0.245], ["F", "8d", 0.1868, 0.5627, 0.9854]], "relaxed_in": "r²SCAN", "starting_structure": "a guess, made by putting other elements into another crystal's structure, and relaxing or resizing it with learned potentials"}, "ground_state": {"method": "r²SCAN", "program": "dft", "energy_above_hull_meV_per_atom": 0, "band_gap_eV": 6.42, "magnetic_order": "none"}, "notes_on_the_results": {"notes": ["Spin–orbit coupling doesn't change the gap in r²SCAN on this structure, and so is taken not to change HSE06's."], "on_the_method": {"known_error": "In our tests on 19 halides to which it gave over 6 eV, HSE06 was 2 eV narrower than the measured gap on average."}}, "run_times": {"this_property": ["HSE06 single point with band energies (52 atoms, 12 k-points, bands at 6 k-points): 50 s on 32 vCPUs (AMD EPYC).", "r²SCAN+SOC single point with band energies (52 atoms, 16 k-points, with a search for the band edges over many further k-points): 51 s on 16 vCPUs (AMD EPYC).", "Together these used 40 vCPU-minutes.", "Of these, the runs added for a study of the band edges with spin–orbit coupling (methods run: r²SCAN+SOC) used 14 vCPU-minutes.", "A calculation may also rest on runs that weren't added for it."]}}